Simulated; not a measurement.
{"material": "amorphous Al₇₁La₁₅Ba₁₄ oxynitride with 32% N", "nominal_atomic_percent": {"Al": 31.8, "Ba": 6.27, "La": 6.72, "N": 17.67, "O": 37.54}, "how_its_cells_were_made": "The learned potential PET-MAD-S 1.6 cooled 6 melts of about 101 atoms (starting temperature 3300 to 3900 K) at 72 to 85 K/ps, with its pressure corrected to DFT's, to 45% of their starting temperature, and then to 300 K in a few ps. VASP, in r²SCAN+rVV10 without spin, then relaxed each glass's atoms and volume at 0 K. Springs kept the hot anions from pairing. So fast a quench leaves more disorder than a real glass has, and the composition may really crystallise or unmix.", "cells": 6, "density": {"method": "The volume that VASP's r²SCAN+rVV10 gave after the learned potential's quench.", "known_error": "It was 4% from the measured density (root mean square) in 45 oxide glasses and dense films.", "g_per_cm3": 4.16}, "thermal_conductivity": {"method": "Calculated by the harmonic theory of Allen and Feldman, in r²SCAN+rVV10 without spin, by our plane-wave PAW DFT code. That relaxed each cell's atoms again at its volume, to 0.003 eV/Å, and found its force constants by perturbation theory, at 500 eV and Γ. They were interpolated to 4×4×4 wavevectors, with the long-ranged forces of the Born charges. A mode's diffusivity sums its couplings to the others by the heat flux, and we gave that sum's delta function a Gaussian's standard deviation of 1.2 to 1.4 meV, which is four spacings of the lower half of the modes. The modes have Bose–Einstein statistics, and the structure is frozen at every temperature. Anharmonicity, the long free paths of sound waves, any electrons' heat and a film's interfaces are left out.", "known_error": "It usually reads low, and it failed its check on films. For about 55 bulk oxide glasses at room temperature, it gave a median 0.8 of the measured value, and 0.65 to 1.1 for eight in ten. About a quarter of those were measured as diffusivities, which we multiplied by our own heat capacities. For 19 oxide and nitride films the median was 0.8 too, but that range was 0.5 to 1.6, and it predicted the changes between one laboratory's films no better than assuming none. In–Zn and In–Ga–Zn oxides read 0.45 to 0.75, and no oxide of Hf or Zr could be checked. Other temperatures are nearly unchecked, and the cold values can be much lower still, as Si₃N₄'s was at 100 K.", "numerical_tests": "In tests on three to fourteen oxide cells each, other k-points, a higher cutoff or HSE06 moved the value at 300 K by under 2%. Twice the atoms moved Al₂O₃'s by 2%, and SiO₂'s by −1 ± 8%. VASP's force constants, with our own sum, agreed within 3% in two cells.", "at_300_k_w_per_m_k": 0.802, "its_standard_error_over_the_cells": 0.01, "by_cell_at_300_k_w_per_m_k": {"1": 0.774, "2": 0.844, "3": 0.799, "4": 0.827, "5": 0.806, "6": 0.759}, "thermal_diffusivity_at_300_k_mm2_per_s": 0.387, "by_temperature_w_per_m_k": {"100 K": 0.345, "150 K": 0.515, "200 K": 0.643, "250 K": 0.735, "300 K": 0.802, "400 K": 0.887, "500 K": 0.935, "600 K": 0.965}}, "minimum_thermal_conductivity": {"method": "Cahill and Pohl's formula, for comparison, with the speeds of sound from Voigt's averages of VASP's r²SCAN+rVV10 elastic constants. For those a learned potential proposed how the ions follow a strain.", "known_error": "For about 75 oxides and nitrides, the value at 300 K was a median 1.0 times the measured one, and 0.7 to 1.6 for eight in ten. Such cells' Young's moduli average about a fifth under the measured ones, so the speeds are probably a tenth low.", "longitudinal_and_transverse_speeds_km_per_s": [5.99, 3.25], "at_300_k_w_per_m_k": 1.0, "at_high_temperature_w_per_m_k": 1.2}, "thermodynamics": {"method": "Our harmonic sums over the same r²SCAN+rVV10 modes of our DFT code, at constant volume.", "known_error": "They weren't checked against measurements. They leave out anharmonicity, expansion, the glass transition and the configurational entropy.", "heat_capacity_j_per_g_k": {"100 K": 0.19, "150 K": 0.292, "200 K": 0.377, "250 K": 0.445, "300 K": 0.498, "400 K": 0.569, "500 K": 0.612, "600 K": 0.639}, "vibrational_entropy_at_300_k_j_per_k_and_mole_of_atoms": 17.6, "zero_point_energy_mev_per_atom": 79.0}, "vibrations": {"method": "Our sums over the same harmonic r²SCAN+rVV10 modes and Allen–Feldman diffusivities of our DFT code, with the cells pooled. A participation ratio is 1 where all atoms share a mode's energy equally.", "known_error": "They weren't checked against measurements. In four cells of various glasses, VASP's wavenumbers agreed within about 5 cm⁻¹ (root mean square). So small a cell describes the lowest band poorly, and overstates a localised mode's participation ratio.", "columns": ["per cent of the modes", "their mean diffusivity in mm²/s", "per cent of the conductivity at 300 K", "their mean participation ratio at Γ", "per cent of the infrared intensity at Γ, by the Born charges of every cell"], "by_wavenumber_per_cm": {"0 to 100": [9.1, 0.455, 15.1, 0.11, 1.1], "100 to 200": [13.5, 0.408, 19.5, 0.33, 5.3], "200 to 300": [14.7, 0.463, 22.4, 0.46, 6.2], "300 to 400": [14.2, 0.448, 18.8, 0.43, 9.8], "400 to 500": [11.1, 0.378, 10.8, 0.4, 9.4], "500 to 600": [9.5, 0.267, 5.5, 0.31, 11.9], "600 to 700": [9.6, 0.222, 3.7, 0.26, 22.2], "700 to 800": [9.0, 0.207, 2.6, 0.21, 19.7], "800 to 900": [6.8, 0.204, 1.5, 0.13, 11.0], "900 to 1000": [2.2, 0.096, 0.2, 0.04, 3.1], "1000 to 1100": [0.2, 0.026, 0.0, 0.02, 0.2]}}, "dielectric_response": {"method": "Perturbation theory in r²SCAN+rVV10 by our DFT code, on a shifted 2×2×2 mesh, with the ions' part from the harmonic modes at Γ. One soft mode can dominate that part in a cell, so these are medians over every cell.", "known_error": "These weren't themselves checked against measurements. In 356 oxide cells both constants were a median 2% above those of a method in VASP, whose static constant erred by about 25% against measured oxides. That one was 1.6 to 1.8 times too high for five of nine films with much La or Zr, and only 0.4 to 0.6 of the four highest measured constants, those of Nb₂O₅, SrTa₂O₆, LaLuO₃ and a bismuth borate.", "electronic_dielectric_constant": 3.63, "static_dielectric_constant": 12.6, "mean_born_charges_e": {"Al": 2.51, "Ba": 2.69, "La": 3.93, "N": -2.41, "O": -2.14}}, "run_times": ["r²SCAN+rVV10 relaxation, perturbation theory with a field and Allen–Feldman sums in our DFT code, 6 runs (96 to 103 atoms): 358 to 499 s each on 16 vCPUs (AMD EPYC)."]}